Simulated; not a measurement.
{"formula": "Mg3P2", "space_group": "P4_2/nmc", "property": "orbital make-up of the electronic states", "method": {"name": "r²SCAN, with Löwdin's projections of the states", "program": "our DFT code", "known_error": "In our tests on 61 crystals, our DFT code and VASP agreed within 0.05 eV on a centre and 1 point on a share nine times in ten, but another choice of orbitals often changes a share by 10 to 60% of itself, and typically moves a centre by 0.1 eV, or by 0.3 for an early metal's d and 0.7 for a metal's p."}, "notes": ["Our DFT code projects the states on free atoms' orbitals, made orthogonal by Löwdin's method, and our own script averages over energy, so counts and shares are approximate.", "A shell's centre is the mean energy of the middle 80% of its filled states, over all its element's atoms, and its marks are the means around their 10% and 90% points. Its count includes its share of the bonds, so a formally empty shell has one too.", "Energies are from the valence-band top, and states are counted down to −17 eV. A shell may have gaps between its marks, so its centre is a mean and needn't be a level. Weight in a distant band can pull a mark far out, and the centre too.", "The shares of the highest filled and the lowest empty state are means over any states that are degenerate with them. Those within 0.3 eV can differ, since a flatter band nearby can outweigh that state.", "The remaining notes are on the crystal's structure and ground state.", "The gap in r²SCAN is typically 20 to 30% too narrow, by our tests."], "caution": "Some of these results are doubtful; see the notes after them.", "structure": {"origin_choice": 2, "cell": {"a": 8.485, "c": 12.095}, "sites": [["Mg", "8g", 0.25, 0.03, 0.1214], ["Mg", "8g", 0.25, 0.507, 0.3814], ["Mg", "8g", 0.25, 0.5255, 0.8582], ["P", "4c", 0.75, 0.25, 0.5026], ["P", "4d", 0.25, 0.25, 0.4794], ["P", "8f", 0.0078, 0.9922, 0.25]], "relaxed_in": "r²SCAN", "starting_structure": "a guess, made by putting other elements into another crystal's structure, and relaxing or resizing it with learned potentials"}, "values": {"filled_shells": {"P 3p": {"electrons_per_atom": 5.1, "centre_eV": -1.68, "lower_mark_eV": -3.5, "upper_mark_eV": -0.4}}, "shares_within_0.3_eV_of_the_valence_band_top_percent": {"P 3p": 96, "the rest": 4}, "shares_within_0.3_eV_of_the_conduction_band_bottom_percent": {"P 3p": 3, "the rest": 97}, "shares_of_the_highest_filled_state_percent": {"P 3p": 97, "the rest": 3}, "shares_of_the_lowest_empty_state_percent": {"P 3p": 2, "the rest": 98}}, "ground_state": {"method": "r²SCAN", "program": "our DFT code", "energy_above_hull_meV_per_atom": 24, "magnetic_order": "none"}, "notes_on_the_results": {"notes": ["The rest of the states lies in shells that aren't named, such as most elements' outer s, or in no orbital, as between the atoms. At the conduction-band bottom it is so large that the named shells are a poor description. Most metals' empty p shells aren't projected on, so their neighbours' counts and shares take in part of that weight.", "The remaining notes are on the crystal's structure and ground state.", "The crystal lies 24 meV per atom above another structure of this formula, a measured one (COD 1011360) in space group Ia-3."]}, "run_times": {"this_property": ["Our DFT code, r²SCAN single point with density of states (40 atoms, 3×3×3 k-mesh, 245-point k-mesh for the density of states): 42 s on 16 vCPUs (AMD EPYC)."]}}